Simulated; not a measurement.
{"step": "HCOOH* → COOH* + H*", "covered_by": "(EtCp)*, 4 in the cell, or 2.3 a nm²", "abbreviations": {"EtCp": "ethylcyclopentadienyl, C7H9"}, "face": "Mo(110)", "about": "Part of a network of reactions for the thermal atomic layer deposition of Mo on itself. The slab was cut from the crystal at rev-vdW-DF2's lattice (a = 3.149 Å), and is 6.7 Å thick, with its lowest 50% of atoms held. In rev-vdW-DF2's tests of this slab with Cl, CO and an adatom, a finer k-mesh than the energies' moved an energy of adsorption by up to 0.03 eV (1.5%), a wider cell (where the site was the same) by 0.02 eV (0.8%), and more held layers by 0.02 eV (0.9%), where the percentages are of those energies' mean size. ", "method": "Plane-wave PAW DFT in our DFT code. rev-vdW-DF2 made the structures and vibrations, from starts that learned potentials proposed, and r²SCAN+rVV10, optB88-vdW and RPBE are single points on those structures. optB88-vdW is close kin to rev-vdW-DF2, so their agreement shows little. RPBE has no dispersion, so it binds large fragments too weakly, to the slab and to each other. A star marks what is adsorbed. Energies are electronic, with no zero-point energy unless they say so. PET-MAD ran with D3 dispersion. The slab is Mo100, with its lowest 50 atoms held, in a cell of 1.75 nm² by 25 Å, with a dipole correction. Its k-mesh is 2×2 shifted for structures and 3×3 for energies, which are extrapolated from a Gaussian smearing of 0.2 eV. Each energy had a search for lower electronic states. rev-vdW-DF2's also tested for a magnet, and the other methods have spin only where it found one. In a bond or a structure the slab's atoms are marked (s) and the layer's (l), and z is from the slab's highest atom under the layer alone. Atoms count as bonded within 1.22 times the sum of their covalent radii plus 0.1 Å, and hollows of different stacking aren't told apart. Wavenumbers are with the slab held still, so by the reduced mass the stretch of a bond to one of its atoms is too low, by up to about half where that atom is much the lighter. The layer is held still too, so the stretch of a heavy atom's bond to one of its light atoms can be several times too low. The layer's copies are spectators, and whatever the equation names is added to them. Every structure has that same count, which stay whole on the slab but are arranged anew, and its energy is taken against the layer alone, as its own search arranged it, which needn't be the lowest way. What is added can squeeze the spectators into the rest of a small cell, which can cost more than on a wide face at this coverage. Only a metal atom that is added, bare or in a complex, may bond to spectators, and not if one of its ligands is their like. Any other bond to one counts as another species, and so as another step. Whether such a layer would form, or last at a process's temperature, isn't tested here. Each reactant and product is at its lowest found, in a cell of its own with the whole layer.", "the_layer_alone_in_rev-vdW-DF2": {"copies_by_their_bonds": {"C to 1 Mo; C to 2 Mo (×4)": 3, "C to 1 Mo (×2); C to 2 Mo; C to 3 Mo (×2)": 1}}, "search": "The learned potential PET-MAD began 18 scans and 40 guesses with the bonds half made, tried tops in 64 further arrangements of the spectators, and refined the lowest. Another search began from a low pose of HCOOH* that DFT had relaxed, and DFT also tried pulling that apart. DFT tried only the lowest few paths, and a lower one may exist. Moves between sites, of the spectators too, are taken to be faster than the step.", "known_errors": ["Against 15 barriers of small molecules on Ru, Rh, Ir and NiAl, derived from measurements (three are those of functionals that match molecular beams, one of them RPBE), the mean absolute error was 0.41 eV (46% of the mean size) in rev-vdW-DF2, 0.50 (55%) in r²SCAN+rVV10, 0.35 (39%) in optB88-vdW and 0.16 (18%) in RPBE. On average rev-vdW-DF2 put the 7 from the gas 0.56 eV (77%) too low, the 5 splittings on the surface 0.29 eV (31%) too low and the 3 recombinations 0.28 eV (22%) too high. In rev-vdW-DF2, 29 differences between them of over 0.2 eV (0.87 on average) were 58% off, and 86% had the right sign. So rev-vdW-DF2 missed our pass mark (0.2 eV and 25%, with differences under 50% off and 85% right in sign). RPBE met it. Trends between faces are barely tested. No measured case had a halogen, a precursor or a large ligand, or was on Mo or a silicide.", "That check is of clean faces. Among spectators only two values were checked, water's binding among O on Ru and CO's barrier to burning among O on Rh (with 0.44 of a layer, against the measured 0.5), and the mean absolute error was 0.18 eV (20% of the mean size) in rev-vdW-DF2, 0.33 (37%) in r²SCAN+rVV10, 0.18 (21%) in optB88-vdW and 0.27 (30%) in RPBE. These are too few for a pass.", "A lower arrangement may exist. A fragment that is no step's reactant has seldom had such a start.", "Of 161 random states and tops on covered faces, a search twice as long from another seed found one lower by over 0.1 eV for 29 (18%), by 1.12 eV at most, and only a higher one for 25. It found one for 1 of the 2 that had none.", "In 14 random cases with no spin in the narrower cells, VASP's r²SCAN+rVV10 gave the saddles' heights over their two ends within 0.008 eV of this program's on average (1.0% of their mean size), and 0.04 eV at worst."], "outcome": "The top is a saddle that was converged on DFT's forces, with a negative curvature along its mode. DFT relaxations from its two sides gave the structures before and after it. Those could stop at 0.05 eV/Å, so either may be a shelf and no true minimum.", "top_above_the_reactants_eV": {"covered": {"rev-vdW-DF2": 0.4, "r²SCAN+rVV10": 0.34, "optB88-vdW": 0.51, "RPBE": 0.68, "range": "0.34 eV, 70% of their mean size (0.17 eV without RPBE)"}, "clean": {"rev-vdW-DF2": 0.42, "r²SCAN+rVV10": 0.41, "optB88-vdW": 0.49, "RPBE": 0.29}}, "top_above_the_free_molecule_eV": {"covered": {"rev-vdW-DF2": -1.08, "r²SCAN+rVV10": -1.37, "optB88-vdW": -1.05, "RPBE": 0.26, "range": "1.63 eV, 173% of their mean size (0.32 eV without RPBE)", "signs": "differ, but only by RPBE's"}, "clean": {"rev-vdW-DF2": -1.27, "r²SCAN+rVV10": -1.53, "optB88-vdW": -1.23, "RPBE": -0.38}}, "top_above_the_products_eV": {"covered": {"rev-vdW-DF2": 0.75, "r²SCAN+rVV10": 0.89, "optB88-vdW": 0.76, "RPBE": 0.62, "range": "0.27 eV, 36% of their mean size (0.14 eV without RPBE)"}, "clean": {"rev-vdW-DF2": 0.84, "r²SCAN+rVV10": 0.94, "optB88-vdW": 0.83, "RPBE": 0.79}}, "reaction_energy_eV": {"covered": {"rev-vdW-DF2": -0.35, "r²SCAN+rVV10": -0.54, "optB88-vdW": -0.25, "RPBE": 0.06, "range": "0.60 eV, 200% of their mean size (0.29 eV without RPBE)", "signs": "differ, but only by RPBE's"}, "clean": {"rev-vdW-DF2": -0.42, "r²SCAN+rVV10": -0.53, "optB88-vdW": -0.34, "RPBE": -0.51}}, "rise_of_the_top_from_the_clean_face_eV": {"rev-vdW-DF2": 0.19, "r²SCAN+rVV10": 0.16, "optB88-vdW": 0.18, "RPBE": 0.64, "range": "0.48 eV, 164% of their mean size (0.03 eV without RPBE)", "signs": "agree"}, "rates": {"about": "By transition-state theory, at kT/h over the highest in free energy of the top and the two sides, with no tunnelling, diffusion or count of equivalent paths. Where two fragments meet, a constant is per site, and is to be multiplied by both coverages. The adsorbate's atoms vibrate harmonically on a rigid slab, with imaginary modes and those under 50 cm⁻¹ raised to that, which understates the entropy of what is loosely bound. They leave out the layer's own vibrations and the entropy of its arrangements.", "°C": [200, 300, 400], "forward": {"rev-vdW-DF2_zero_point_change_to_the_top_eV": -0.14, "rev-vdW-DF2_prefactor_over_the_top_at_300_°C_per_s": "1.5e+13", "log10_rate_constant_per_s": {"rev-vdW-DF2": [10.3, 10.9, 11.3], "r²SCAN+rVV10": [10.9, 11.3, 11.7], "optB88-vdW": [9.1, 9.9, 10.4], "RPBE": [7.3, 8.4, 9.1], "range": [3.6, 2.9, 2.6], "range_without_RPBE": [1.8, 1.4, 1.3]}}, "backward": {"rev-vdW-DF2_zero_point_change_to_the_top_eV": -0.03, "rev-vdW-DF2_prefactor_over_the_top_at_300_°C_per_s": "1.5e+13", "log10_rate_constant_per_s": {"rev-vdW-DF2": [5.4, 6.8, 7.8], "r²SCAN+rVV10": [3.9, 5.6, 6.8], "optB88-vdW": [5.3, 6.7, 7.7], "RPBE": [6.8, 7.9, 8.8], "range": [2.9, 2.3, 2.0], "range_without_RPBE": [1.5, 1.2, 1.0]}}, "from_the_gas": {"about": "Of an ideal gas that is trapped at every collision, and then either leaves or takes this step, on 15 sites a nm². It assumes a free way to where the path begins, which may be a ready hole in the layer, so the real chance may be orders of magnitude lower.", "collisions_per_site_and_s_at_10_Pa": [12000.0, 11000.0, 10000.0], "log10_chance_per_collision_if_the_way_in_is_free": {"rev-vdW-DF2": [0.0, 0.0, 0.0], "r²SCAN+rVV10": [0.0, 0.0, 0.0], "optB88-vdW": [0.0, 0.0, 0.0], "RPBE": [-6.4, -6.0, -5.7], "range": [6.4, 6.0, 5.7], "range_without_RPBE": [0.0, 0.0, 0.0]}}}, "in_rev-vdW-DF2": {"apart": {"HCOOH*": "O to 2 Mo; C to 3 Mo; O to 1 Mo", "H*": "H to 3 Mo", "COOH*": "O to 2 Mo; C to 2 Mo"}, "along_the_path": {"before": {"eV_against_the_top_on_the_structures_mesh": -0.05, "parting_C2–H3_Å": 1.21, "bonded": "O to 2 Mo; C to 2 Mo; H to 1 Mo"}, "top": {"eV_against_the_top_on_the_structures_mesh": 0.0, "parting_C2–H3_Å": 1.42, "bonded": "O to 2 Mo; C to 2 Mo; H to 1 Mo"}, "after": {"eV_against_the_top_on_the_structures_mesh": -0.62, "parting_C2–H3_Å": 2.41, "bonded": "O to 2 Mo; C to 3 Mo; H to 3 Mo"}}, "at_the_top": {"bonds_to_the_slab_Å": {"O1–Mo(s)": [2.22, 2.24], "C2–Mo(s)": [2.13, 2.62], "H3–Mo(s)": [1.81]}, "own_bonds_Å": {"O1–C2": 1.36, "C2–O4": 1.38, "O4–H5": 0.98}, "bader_charge_e": -1.02, "bader_charges_e": {"O1": -1.14, "C2": 0.75, "H3": -0.11, "O4": -1.07, "H5": 0.55}, "work_function_eV": {"the_layer_alone": 3.34, "with_it": 3.35}, "wavenumbers_cm-1": "626i 129 158 228 263 346 405 506 623 889 995 1071 1268 1724 3522", "to_the_nearest_spectators_Å": ["O4–H(l) 2.39", "H3–C(l) 2.54", "O1–H(l) 2.58"], "structure_Å": "O1 0.00 0.00 1.63; C2 1.33 0.27 1.65; H3 1.33 1.67 1.43; O4 1.88 0.04 2.90; H5 1.13 -0.15 3.50; Mo(s) -0.74 1.17 -0.11; Mo(s) 0.29 -1.37 -0.12; Mo(s) 2.13 1.17 -0.11; H(l) 2.49 -2.24 2.48; C(l) 1.32 4.11 2.13; H(l) -1.18 -1.92 2.89"}}, "notes": ["Some of the clean face's values are from a cell of another width."], "doubts": ["The barrier to getting through the layer from the gas has no estimate here, and may be what limits this step."], "run_times": ["a search for a fragment's layers with the learned potential PET-MAD (244 atoms): 8,285 s on 16 vCPUs (AMD EPYC).", "anneals by molecular dynamics, and relaxations with a learned potential, and not DFT (164 atoms): 132 s on one shared H100.", "relaxations with a learned potential, and not DFT (164 atoms): 2 s on one shared H100.", "rev-vdW-DF2 relaxation of a slab in our DFT code, 4 runs (164 atoms): 325 to 925 s each on 16 vCPUs (AMD EPYC).", "a run of our DFT code that needed more memory, 2 runs (164 to 169 atoms): 347 to 484 s each on 16 vCPUs (AMD EPYC, Intel Xeon).", "rev-vdW-DF2 single point on a slab in our DFT code, with a search for lower electronic states, 2 runs (164 to 169 atoms): 273 to 299 s each on 32 vCPUs (AMD EPYC).", "a search for a fragment's poses with the learned potential PET-MAD (105 atoms): 440 s on 16 vCPUs (AMD EPYC).", "a search for a step's saddles with the learned potential PET-MAD, 3 runs (105 to 169 atoms): 1,459 to 4,516 s each on 16 vCPUs (AMD EPYC, Intel Xeon).", "a search for a fragment's poses among spectators with the learned potential PET-MAD (169 atoms): 1,027 s on 16 vCPUs (Intel Xeon).", "rev-vdW-DF2 search for a saddle and its ends in our DFT code, with the learned potential PET-MAD choosing the steps, 3 runs (169 atoms): 2,206 to 9,375 s each on 16 vCPUs (AMD EPYC, Intel Xeon).", "rev-vdW-DF2 single point on a slab in our DFT code, with a search for lower electronic states, 2 runs (164 atoms): 218 to 1,869 s each on 16 vCPUs (Intel Xeon).", "r²SCAN+rVV10 single point on a slab in our DFT code, with a search for lower electronic states, 2 runs (164 to 169 atoms): 633 to 700 s each on 16 vCPUs (Intel Xeon).", "optB88-vdW single point on a slab in our DFT code, with a search for lower electronic states, 2 runs (164 to 169 atoms): 138 to 347 s each on 16 vCPUs (AMD EPYC, Intel Xeon).", "RPBE single point on a slab in our DFT code, with a search for lower electronic states, 2 runs (164 to 169 atoms): 155 to 348 s each on 16 vCPUs (Intel Xeon).", "rev-vdW-DF2 force constants of an adsorbate by finite differences in our DFT code (169 atoms): 1,764 s on 16 vCPUs (Intel Xeon)."]}